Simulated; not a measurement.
{"formula": "Ti4CoRh3", "space_group": "P4/mmm", "property": "magnetocrystalline anisotropy and orbital moments", "method": {"name": "r²SCAN with spin–orbit coupling, in the projected form, by second variation, summed by tetrahedra", "program": "dft", "known_error": "On 20 ferromagnetic metals in our tests, given their measured structures and orders, it had the measured easy direction for 16 and the anisotropy constant within a factor of two for 10, but another order can reverse its sign. r²SCAN has no unique form for spins that can tilt. On 60 random magnets with small cells, in the DFT code but with smearing, older PAW data and coarser k-meshes, the spin–orbit part in its multicollinear form, which we trust less, differed from the projected form's by a median of 21%, and had the other sign for 6. In the projected form, second variation came within 10% of self-consistent runs for 56 of the 58 of those that had both."}, "notes": ["The anisotropy is for 0 K, and includes the dipolar energy. We haven't tested the orbital moments against measurements.", "An element's sites are numbered as they come in the structure.", "The remaining notes are on the crystal's structure and ground state.", "r²SCAN puts the magnetic metals Cr, Fe and Co too low in energy beside many of their compounds, so one that has been made can seem unstable, most of all where that element is among its competing phases.", "r²SCAN can give a metal moments that are too large, or that the real one lacks, and can choose the wrong order."], "values": {"anisotropy_constant_MJ_per_m3": -0.043, "anisotropy_energy_meV_per_magnetic_atom": -0.031, "easy_plane_at_right_angles_to": "c", "direction_is_clear_of_the_k_point_error": true, "spin_magnetisation_T": 0.05, "orbital_moments_μB": {"spins along c": {"Ti1": -0.005, "Ti2": 0.002, "Co": 0.045, "Rh1": 0.004}, "spins along a": {"Ti1": -0.004, "Ti2": -0.002, "Co": 0.044, "Rh1": 0.01}}}, "structure": {"cell": {"a": 2.976, "c": 12.991}, "sites": [["Ti", "2g", 0, 0, 0.1153], ["Ti", "2g", 0, 0, 0.371], ["Co", "1c", 0.5, 0.5, 0], ["Rh", "1d", 0.5, 0.5, 0.5], ["Rh", "2h", 0.5, 0.5, 0.2403]], "relaxed_in": "r²SCAN", "starting_structure": "a calculated one from the Alexandria database"}, "ground_state": {"method": "r²SCAN", "program": "dft", "energy_above_hull_meV_per_atom": 16, "magnetic_order": "ferromagnetic"}, "notes_on_the_results": {"notes": ["Spin–orbit coupling is added to the collinear state by second variation. In r²SCAN the spin moments within atomic spheres are Ti1 −0.11, Ti2 −0.16, Co 1.49, Rh1 −0.14 μB.", "The spins lie in the plane at right angles to c. Along c they cost 0.0309 meV per magnetic atom more, so K = −0.043 MJ/m³, to within about 0.014 from the k-points and how they are summed.", "In meV per magnetic atom, the energy along a less that along c is made of −0.0136 from spin–orbit coupling in second variation with smearing, +0.0050 from removing the smearing and −0.0223 from the dipolar fields between the atoms (without a sample's shape). Half the change in each element's spin–orbit energy is Ti +0.0048, Co −0.0233, Rh +0.0054. That splits what two elements cause together equally between them, and would add up to the first part if second order were exact.", "Orbital moments are means over a site's atoms, projected on orthogonalised (Löwdin) atomic orbitals, in second variation, and positive where parallel to the atom's spin.", "The anisotropy field 2|K|/M would be 2.03 T, but no field, magnetic hardness or energy product is given as a value where μ₀M is under 0.2 T.", "The dipolar part is summed over the spin density of the run without spin–orbit coupling. It leaves out each atom's field on itself, taking an atom to be all the points that lie nearest to it. With touching spheres as the atoms, it would be −0.0226 meV per magnetic atom, in place of −0.0223.", "In its projected form, r²SCAN sees the spin density only along the direction that is being tested, so a tilt of the spins away from that direction has no exchange field.", "The finest k-mesh has 4,056 points. The directions' energies are summed on it by tetrahedra, which have no smearing but converge more slowly with the k-mesh. The density, the spin and orbital moments and the elements' shares have a Gaussian smearing of 0.1 eV. The PAW data and the cutoff, of 561 eV, are the defaults of the DFT code."]}, "run_times": {"this_property": ["r²SCAN single point (8 atoms, 507 k-points, spin-polarised): 67 s on 4 vCPUs (Intel Xeon).", "NumPy and SciPy, dipolar sum over the spin density: 5 s on 4 vCPUs (Intel Xeon).", "r²SCAN single point with force-theorem magnetic anisotropy, continued from the converged state (8 atoms, 507 k-points, 4,056-point k-mesh for the non-self-consistent bands, spin-polarised): 4.4 min on 4 vCPUs (Intel Xeon).", "Together these used 22 vCPU-minutes."]}}